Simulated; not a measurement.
{"formula": "Hg2CdSe3", "space_group": "Cc", "property": "Seebeck coefficient against doping and temperature", "of": {"carriers": "electrons"}, "method": {"name": "Boltzmann equation at a constant relaxation time, on r²SCAN's bands with spin–orbit coupling and without rVV10", "program": "The DFT code and BoltzTraP2 26.3.1", "known_error": "In our tests on six undoped semimetals at 300 K, it had the wrong sign in four, and missed the measured coefficients by 9 to 177 μV/K. In later tests with the DFT code on ScAs and WSi₂, whose bands overlap by over 1 eV, it had the right signs, and missed their small coefficients by up to 7 μV/K. In our tests on 18 doped crystals with gaps under 1 eV in r²SCAN, it missed 76 measured coefficients by 24 μV/K in the median, and nine in ten by under 100."}, "notes": ["BoltzTraP2 interpolated the bands from 344 k-points that symmetry leaves distinct, and misses further points near the edges by about 1 meV.", "The undoped values hang on the gap, and the coefficient above all on the assumption that electrons and holes have the same relaxation time.", "Each mass is that of one parabolic band with as many electrons and the same conductivity or Seebeck coefficient. Those are of the electrons alone, and count the undoped crystal's own among them.", "The values without an axis are for grains of all orientations side by side. In so low a symmetry the axes are the conductivity's principal ones, which are found anew at each doping and temperature.", "While one sign of carrier conducts, the coefficient depends on how the relaxation time changes with energy, and not on its length. The second set of values has scattering in proportion to the density of states, which in doped crystals missed measurements by more, nearly always falling short, and sometimes had the wrong sign.", "Doping only moves the Fermi level in the static crystal's bands, which is crude at 10²¹ per cm³. Phonon drag and polarons are left out, and whether the crystal can be so doped or so heated isn't calculated."], "caution": "Some of these results are doubtful; see the notes after them.", "structure": {"cell": {"a": 7.507, "b": 13.003, "c": 7.514, "beta": 109.53}, "sites": [["Hg", "4a", 0.001, 0.0832, 0.0008], ["Hg", "4a", 0, 0.2505, 0.5], ["Cd", "4a", 0.5001, 0.0833, 0.4993], ["Se", "4a", 0.3737, 0.4163, 0.1246], ["Se", "4a", 0.377, 0.082, 0.1266], ["Se", "4a", 0.3762, 0.249, 0.6243]], "relaxed_in": "r²SCAN+rVV10", "starting_structure": "a calculated one from the Alexandria database"}, "values": {"net_doping_per_cm3": [1e+18, 1e+19, 1e+20, 1e+21], "seebeck_coefficient_microvolt_per_K": {"300 K": [-79, -43, null, null], "600 K": [-70, -79, null, null], "900 K": [-61, -82, null, null]}, "seebeck_coefficient_with_scattering_by_density_of_states_microvolt_per_K": {"300 K": [-37, -4, null, null], "600 K": [-38, -14, null, null], "900 K": [-35, -23, null, null]}, "seebeck_coefficient_by_axis_microvolt_per_K": {"best conducting": {"300 K": [-78, -43, null, null], "600 K": [-69, -78, null, null], "900 K": [-61, -81, null, null]}, "second": {"300 K": [-79, -42, null, null], "600 K": [-70, -78, null, null], "900 K": [-61, -81, null, null]}, "third": {"300 K": [-80, -43, null, null], "600 K": [-72, -79, null, null], "900 K": [-63, -82, null, null]}}, "conductivity_over_relaxation_time_1e18_per_ohm_m_s": {"300 K": [0.73, 2.9, null, null], "600 K": [1.6, 2.9, null, null], "900 K": [2.9, 3.6, null, null]}, "conductivity_over_relaxation_time_by_axis_1e18_per_ohm_m_s": {"best conducting": {"300 K": [0.74, 2.9, null, null], "600 K": [1.6, 2.9, null, null], "900 K": [2.9, 3.6, null, null]}, "second": {"300 K": [0.73, 2.9, null, null], "600 K": [1.6, 2.9, null, null], "900 K": [2.9, 3.6, null, null]}, "third": {"300 K": [0.72, 2.9, null, null], "600 K": [1.6, 2.9, null, null], "900 K": [2.9, 3.5, null, null]}}, "undoped_seebeck_coefficient_microvolt_per_K": {"300 K": -70, "600 K": -64, "900 K": -58}, "undoped_seebeck_coefficient_with_scattering_by_density_of_states_microvolt_per_K": {"300 K": -51, "600 K": -42, "900 K": -37}, "undoped_seebeck_coefficient_by_axis_microvolt_per_K": {"best conducting": {"300 K": -68, "600 K": -63, "900 K": -57}, "second": {"300 K": -70, "600 K": -64, "900 K": -57}, "third": {"300 K": -72, "600 K": -66, "900 K": -59}}, "undoped_conductivity_over_relaxation_time_1e18_per_ohm_m_s": {"300 K": 0.58, "600 K": 1.5, "900 K": 2.8}, "undoped_conductivity_over_relaxation_time_by_axis_1e18_per_ohm_m_s": {"best conducting": {"300 K": 0.59, "600 K": 1.6, "900 K": 2.9}, "second": {"300 K": 0.58, "600 K": 1.5, "900 K": 2.8}, "third": {"300 K": 0.57, "600 K": 1.5, "900 K": 2.8}}, "undoped_carriers_of_each_sign_per_cm3": {"300 K": 1.1e+18, "600 K": 4.1e+18, "900 K": 9.7e+18}, "fermi_level_above_the_conduction_band_bottom_eV": {"300 K": [0.1, 0.27, null, null], "600 K": [0.16, 0.26, null, null], "900 K": [0.22, 0.27, null, null]}, "conductivity_mass_in_electron_masses": {"300 K": [0.06, 0.096, null, null], "600 K": [0.084, 0.1, null, null], "900 K": [0.11, 0.12, null, null]}, "seebeck_mass_in_electron_masses": {"300 K": [0.045, 0.066, null, null], "600 K": [0.059, 0.07, null, null], "900 K": [0.074, 0.08, null, null]}, "highest_power_factor_over_relaxation_time_1e10_W_per_m_K2_s": {"300 K": 0.57, "600 K": 1.9, "900 K": 4.0}, "doping_at_that_power_factor_per_cm3": {"300 K": 3e+18, "600 K": 3e+19, "900 K": 5e+19}, "seebeck_coefficient_at_that_power_factor_microvolt_per_K": {"300 K": -67, "600 K": -60, "900 K": -70}, "gap_of_these_bands_eV": 0.0}, "ground_state": {"method": "r²SCAN+rVV10", "program": "dft", "energy_above_hull_meV_per_atom": 20, "magnetic_order": "none"}, "notes_on_the_results": {"notes": ["The undoped crystal's own electrons and holes change the coefficient by 10 μV/K or more up to 10¹⁸ per cm³ at 300 K, up to 10¹⁸ at 600 K and up to 10¹⁹ at 900 K, and the second set's often at heavier doping and lower temperature too. Those values hang on the gap, and on giving electrons and holes the same relaxation time. r²SCAN can close a real gap.", "The bands have next to no gap or overlap, against a gap or overlap of under 0.05 eV without spin–orbit coupling. A narrow gap or an overlap can change much with the method, and these results with it.", "Within 0.3 eV of their bottom, the conduction bands have minima at Γ (one valley).", "If the real crystal has a gap, even HSE06 may leave it too narrow or closed, since the structure was relaxed without one, which can move the bonds that set it.", "A null Seebeck coefficient at one doping is where the Fermi level would lie over 0.5 eV beyond the gap, which wasn't calculated.", "The highest power factor is sought among the dopings of 10¹⁷ to 10²¹ per cm³ that give the coefficient the carriers' own sign, and leave the Fermi level within 0.5 eV of the gap. At 900 K it is still rising at one of those limits. At 300, 600 and 900 K its coefficient is under 100 μV/K in size, so the carriers' own conduction of heat would leave a poor thermoelectric.", "The remaining notes are on the crystal's structure and ground state.", "The ground state's bands, in r²SCAN+rVV10, touch or overlap only slightly, and that functional can close a real gap."]}, "run_times": {"this_property": ["r²SCAN single point (12 atoms, 3×3×3 k-mesh): 10 s on 4 vCPUs (AMD EPYC 9R45).", "r²SCAN single point (12 atoms, 294 k-points): 44 s on 16 vCPUs (AMD EPYC).", "r²SCAN single point with band energies, 2 runs (12 atoms, 135 k-points): 25 s (bands at 5 k-points) and 50 s (bands at 211 k-points) on 16 vCPUs (AMD EPYC).", "r²SCAN+SOC single point with band energies, 4 runs (12 atoms, 180 k-points): from 80 s (bands at 19 k-points) to 3.0 min (bands at 167 k-points) on 16 vCPUs (AMD EPYC), summing to 8.7 min.", "BoltzTraP2, band interpolation and Boltzmann transport (12 atoms, 12 bands, 344 irreducible k-points): 17 s on 4 vCPUs (Intel Xeon).", "BoltzTraP2, band interpolation and search for valleys (12 atoms, 12 bands, 344 irreducible k-points): 14 s on 4 vCPUs (Intel Xeon).", "Together these used 2.9 vCPU-hours."]}}